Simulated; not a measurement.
{"formula": "CrSnO4", "space_group": "C2/m", "property": "dielectric response", "method": {"name": "r²SCAN+U (U = 1 eV on Cr) finite displacements for the vibrations and the Born charges, by forces and Berry phases, and HSE06 perturbation theory for the electronic permittivity, at 0 K, in its magnetic order", "program": "dft", "known_error": "In our tests of this method on magnetic insulators in which HSE06 gave a value, most of them with a U, the electronic permittivity was typically 5% from the measured one (12 crystals, whose mean errors reached 10%), and the static one typically 7% (15, many measured at room temperature, whose mean errors reached 21%)."}, "notes": ["Perturbation theory here doesn't take r²SCAN with spin, so the electronic permittivity is HSE06's, on the same structure.", "The indices and the reflectance, at normal incidence, hold well below the gap and above the vibrations, and the polarisability is by Clausius and Mossotti's relation. A single permittivity is a mean over directions, and the single index and the reflectance follow from the mean electronic permittivity. The principal indices are listed lowest first, and the birefringence is their spread.", "Tensors have x along a and y in the plane of a and b, and a Born tensor is that of the atom at its site's listed position, with a row for each direction of the field. An element's sites are numbered in the structure's order.", "The listed frequencies are harmonic, at Γ and transverse, with each degenerate set given once. Stability away from Γ wasn't calculated.", "The values leave out spin–orbit coupling.", "The remaining notes are on the crystal's structure and ground state.", "r²SCAN+U can choose the wrong magnetic order, or give one to a crystal that really has none.", "With a U, an order of the d orbitals can distort a crystal far more than it really does."], "caution": "Some of these results are doubtful; see the notes after them.", "values": {"static_permittivity": 23.9, "electronic_permittivity": 5.86, "ionic_permittivity": 18.0, "refractive_index": 2.42, "principal_refractive_indices": [2.126, 2.373, 2.725], "birefringence": 0.599, "reflectance_below_the_gap": 0.172, "electronic_polarisability_Å3_per_formula_unit": 9.61, "static_permittivity_tensor": [[20.9, 0, 13.6], [0, 21.1, 0], [13.6, 0, 29.6]], "electronic_permittivity_tensor": [[4.92, 0, 1.0], [0, 5.63, 0], [1.0, 0, 7.03]], "born_charges_e": [{"site": "Cr", "mean": 5.33, "tensor": [[2.96, 0, 1.6], [0, 6.03, 0], [1.42, 0, 7.01]]}, {"site": "Sn", "mean": 5.08, "tensor": [[5.78, 0, 0.03], [0, 5.1, 0], [1.5, 0, 4.34]]}, {"site": "O1", "mean": -2.61, "tensor": [[-1.5, 0, -0.09], [0, -4.21, 0], [-0.5, 0, -2.13]]}, {"site": "O2", "mean": -2.59, "tensor": [[-2.87, 0, -0.72], [0, -1.36, 0], [-0.96, 0, -3.55]]}], "infrared_active_frequencies_cm-1": [174, 235, 285, 342, 382, 407, 561, 574, 608], "permittivity_that_each_adds": [3.68, 4.31, 1.98, 0.01, 1.85, 3.83, 1.32, 0.39, 0.62], "other_optical_frequencies_cm-1": [128, 413, 451, 518, 592, 779], "highest_polar_longitudinal_frequency_cm-1": 830}, "structure": {"cell": {"a": 6.552, "b": 6.492, "c": 3.063, "beta": 91.56}, "sites": [["Cr", "2a", 0, 0, 0], ["Sn", "2d", 0, 0.5, 0.5], ["O", "4g", 0, 0.2942, 0], ["O", "4i", 0.1825, 0, 0.4882]], "relaxed_in": "r²SCAN+U (U = 1 eV on Cr)", "starting_structure": "a calculated one, made by putting other elements into a structure from the Materials Project or the Crystallography Open Database and relaxing it with the learned potential PET-OMat"}, "ground_state": {"method": "r²SCAN+U", "program": "dft", "energy_above_hull_meV_per_atom": 80, "magnetic_order": "ferromagnetic"}, "notes_on_the_results": {"notes": ["Of the 18.0 that the ions add to the mean permittivity, 4.31 comes from the vibration at 235 cm⁻¹ (kinetic energy 64% O and 32% Sn), 3.83 from that at 407 cm⁻¹ (72% O and 19% Cr) and 3.68 from that at 174 cm⁻¹ (55% Cr, 31% Sn and 13% O). The polar vibrations' mean frequency, weighted by what each adds and taken over inverse squares, is 259 cm⁻¹.", "The lowest optical vibration's kinetic energy is 100% O, and the highest one's 100% O.", "Where the gap without exact exchange is narrow or closed, as it is here, HSE06's electronic permittivity can be far off.", "The structure's symmetry forbids piezoelectricity.", "A comparison in PBEsol, with a U of 2.8 eV on Cr, on the crystal relaxed again, gave no result. In PBEsol+U the gap is only 0.10 eV, under our limit of 0.1 eV, below which the response to a field may not be converged. That relaxation, and any run in PBEsol with phonons or Berry phases, count in this record's times, but not in its values.", "The remaining notes are on the crystal's structure and ground state.", "The crystal's relaxation began in space group Cmmm with 6 atoms in the primitive cell, and didn't keep that symmetry.", "Another structure of this formula, one from Alexandria in space group P2_1/c, lies 11 meV per atom below the crystal.", "In our tests on oxides of tetravalent or pentavalent Cr, so narrow a gap in r²SCAN with a U was typically a quarter of HSE06's. So it may be several times too narrow, though the only one that we could set against measurement was too wide."]}, "run_times": {"this_property": ["r²SCAN+U finite-difference Γ-point phonons with their ground state (6 atoms, 576 k-points, spin-polarised): 91 s on 16 vCPUs (AMD EPYC).", "r²SCAN+U single point with Berry-phase polarisation, 5 runs (6 atoms, 768 k-points, spin-polarised): 25 to 39 s each on 4 vCPUs, summing to 2.7 min.", "r²SCAN+U single point with Berry-phase polarisation, 7 runs (6 atoms, 768 k-points, spin-polarised): 17 to 22 s each on 16 vCPUs (AMD EPYC), summing to 2.2 min.", "HSE06 single point (6 atoms, 128 k-points, spin-polarised): 1.7 min on 16 vCPUs (AMD EPYC).", "HSE06 DFPT permittivity and Born charges with their ground state (6 atoms, 128 k-points, further k-points of its own for the field's response, spin-polarised): 3.5 min on 16 vCPUs (AMD EPYC).", "PBEsol+U single point, 11 runs (6 atoms, spin-polarised): from 6 s (72 k-points, light settings) to 20 s (576 k-points) on 4 vCPUs (AMD EPYC), summing to 1.7 min.", "PBEsol+U search for the lowest filling of the orbitals, 2 runs (6 atoms, 45 k-points, spin-polarised, light settings): 4 to 6 s each on 4 vCPUs (AMD EPYC).", "PBEsol+U relaxation (6 atoms, 300 k-points, spin-polarised, 8 steps): 28 s on 4 vCPUs (AMD EPYC).", "PBEsol+U relaxation (6 atoms, 576 k-points, spin-polarised, 6 steps): 14 s on 16 vCPUs (AMD EPYC).", "PBEsol+U single point with band energies (6 atoms, 576 k-points, bands at 495 k-points, spin-polarised): 13 s on 16 vCPUs (AMD EPYC).", "PBEsol+U single point with band energies, 2 runs (6 atoms, 576 k-points, spin-polarised): 16 s (bands at 27 k-points) and 16 s (bands at 15 k-points) on 4 vCPUs (AMD EPYC).", "Together these used 2.9 vCPU-hours."]}}